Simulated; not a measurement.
{"property": "binding of a point defect to a dislocation", "host": "GaN", "host_structure": "wurtzite", "dislocation": "threading mixed (a+c) dislocation", "burgers_vector": "1/3⟨11-23⟩, 6.08 Å long", "line": "[0001]", "glide_plane": "{1-100}", "form": "a bonding from a further search, split or spread over 8 Å", "defect": "Fe in place of Ga", "series": ["Substitutes for Ga, and its vacancy, at the threading mixed (a+c) dislocation in GaN, by defect", "Fe in place of Ga at the dislocations of GaN, by dislocation"], "definition": "The defect's energy in the perfect crystal less that at its best place found at the core, each over the same cell without it, so that a positive value means attraction. The defect is defined by the atoms added and removed, and may take any shape. The main value has the Fermi level at the middle of each method's own gap, and on each side the charge that HSE06 makes stable there, among those found. The cores' own bands keep their filling.", "cell": "A periodic cell of 672 atoms, 10.4 Å long along the line, has two straight dislocations of opposite sign. Each lies 17 Å from the nearest other, and the cell was strained to cancel its mean stress, except along the line. One dislocation takes the defect.", "method": "Plane-wave PAW DFT in our DFT code, at 0 K, with no vibrations or spin–orbit coupling. Every run has a cutoff of 330 eV (the middle of its fade, and below the program's default for many elements) and Gaussian smearing of 0.01 eV. r²SCAN relaxed the structures, at its own lattice. The values in HSE06 and a dielectric-dependent r²SCAN hybrid (18.4% exact exchange, which is 1/ε∞ in r²SCAN) are single points on those. Each supercell's energy follows our DFT code's search for lower electronic states, magnetic ones included. The reference is a perfect supercell of 672 atoms with the same length along the line. Forces are under 0.02 eV/Å, at the k-point (¼, ¼, ¼). Charged cells have Kumagai and Oba's correction, with r²SCAN's static permittivity (a mean of 9.9), and the two cells are aligned by the potential at the atoms farthest from the cores. A charge counts only where our own test finds its carriers bound to the defect, and not spread through the cell or along a core. A carrier that only a hybrid's own relaxation would trap is missed.", "search": "At the core the learned potential PET-OMat made 64 relaxations, from unlike sites and from random leaps. At each charge of the main search another learned potential relaxed 44 starts. DFT relaxed 12 structures: the lowest of those and some sites picked for their strain or bonding, and at other charges its own lowest. The perfect crystal was searched likewise, with 3 in DFT. At the charge 0 at the core, HSE06 was also run on a structure of higher spin (3 N at 1.85–1.97 Å, 4.3 Å from the core's middle), which in r²SCAN has 5 μB and lies 0.26 eV above the best. Each hybrid that ran at that charge takes the lower of the two, which in the dielectric-dependent r²SCAN hybrid is that structure.", "known_errors": "This kind of calculation missed its small check against measurements. In Si, r²SCAN binds neutral O 44% and neutral B 90% more strongly than measured, and neutral Au 53% more weakly, though measurements average over sites. A weaker check of sites, mostly against images of nitride alloys, passed with 9 of 10: in eight cases in GaN, AlN and diamond (four from one experiment) r²SCAN puts the solute on the observed side of the core, as its size alone would, and in GaN it picks the dislocation that gathers more Al, but not the one that gathers more Mg. Binding energies in other hosts, and the charge levels, are unchecked. In 15 repeats, a cell with 1.8 times the atoms changed r²SCAN's binding by 0.025 eV (3%) on average, and by up to 0.08 eV (20%) for a charged dopant in GaAs. In 5, a longer line changed it by 0.016 eV (1%) on average. In 29 random cases, two searches from different seeds, one twice as wide and neither with exchanges of atoms, gave main values within 0.05 eV in 25. For a vacancy and an interstitial in SiC they differed by 0.6 and 0.7 eV (19 and 66%). In 6 cases the energy at some charge differed by over 0.1 eV, so the other charges and the levels are less sure. On 67 bindings in 14 semiconductors, r²SCAN in VASP differed by 0.024 eV (2%) on average, and at most by 0.18 eV (43%), for Cu in InP. That leaves out five in which VASP ended in another spin state, and those in which it gave no value. In 58 tests of r²SCAN, PBEsol and RPBE on small cells, these settings gave forces within 0.5% of those at 600 eV with the default cores.", "doubts": ["Some of these results are doubtful; see the notes after them."], "charge": {"at_the_core": 0, "in_the_perfect_crystal": 0}, "binding_energy_eV": {"r²SCAN": 0.86, "HSE06": 0.58, "dielectric-dependent r²SCAN hybrid": 0.49}, "by_charge": {"+1": {"r²SCAN at the core": "3 N at 1.76–1.95 Å, 4.0 μB", "r²SCAN in the perfect crystal": "4 N at 1.92–1.95 Å, 4.0 μB", "binding_eV": {"r²SCAN": 1.66, "HSE06": 1.72}}, "0": {"r²SCAN at the core": "3 N at 1.78–1.93 Å, 3.0 μB", "r²SCAN in the perfect crystal": "4 N at 1.97 Å, 5.0 μB", "binding_eV": {"r²SCAN": 0.86, "HSE06": 0.58}}, "−1": {"r²SCAN at the core": "3 N at 1.89–1.96 Å, 4.0 μB", "r²SCAN in the perfect crystal": "4 N at 2.02–2.05 Å, 4.0 μB, and metastable, as freeing carriers to a band gains 0.11 eV"}}, "charge_levels": {"about": "Transitions between the charges that count, in eV above the perfect crystal's valence edge, so with no shallow, hydrogen-like ones. HSE06 has only the charges that r²SCAN makes stable, or nearly so, in or near its gap, at the core or in the crystal. The core's are given only within the window in which the clean core stays neutral, as judged by the clean array's bands and by opening or forming a bond to trap two carriers, with like trials of one.", "r²SCAN": {"crystal's_gap": 2.37, "in_the_perfect_crystal": {"+1/0": 0.01}, "at_the_core": {"+1/0": 0.81, "0/−1": 1.85}}, "HSE06": {"crystal's_gap": 3.21, "in_the_perfect_crystal": {"0/−1": 2.73}, "at_the_core": {"+1/0": 1.09, "0/−1": 2.04}}}, "by_place": {"about": "r²SCAN's binding at each unlike place that it relaxed, with the charge 0 there and in the perfect crystal.", "columns": ["x from the core's middle (Å)", "y", "the clean site's volume (% over the crystal's)", "nearest atoms", "binding (eV)"], "rows": [[0.4, 4.5, 8.5, "3 N at 1.78–1.93 Å, with 3 μB, for 5 in the crystal", 0.86], [0.3, 4.3, 8.5, "3 N at 1.85–1.97 Å", 0.61], [0.4, -3.9, 16.0, "4 N at 1.96–2.34 Å", 0.52], [1.8, 5.2, -7.8, "4 N at 1.87–2.02 Å", 0.37], [-0.6, 0.0, 0.6, "4 N at 1.88–2.04 Å", 0.21], [-1.8, -1.3, 1.9, "4 N at 1.86–2.04 Å, with 3 μB, for 5 in the crystal"], [-9.2, 9.7, 0.1, "4 N at 1.96–1.97 Å", 0.01, "between the dislocations"]]}, "structures_in_r²SCAN": {"about": "Of the main states. Atoms are given in Å from the guest, with z along the line, and at the core y normal to {1-100}. The crystal's nearest neighbours are 1.95 Å apart. A Löwdin charge depends on its basis, and suits only a comparison of the two places.", "clean_core": {"period_ang": 5.18, "in_5.18_ang_of_line": {"rings_of_3_4_5_or_7_atoms": {"4": 2}, "atoms_without_their_four_usual_neighbours": {"Ga bonded to 3 N": 2, "N bonded to 3 Ga": 2}}, "shortest_and_longest_bonds_ang": {"Ga–N": [1.84, 2.31]}, "least_and_greatest_bond_angle_deg": [81, 143]}, "at_the_core": {"ang_from_the_core's_middle": 4.6, "side": "the extra half-plane's (compressed)", "clean_site's_Voronoi_volume_percent_over_the_crystal's": 8.5, "clean_site's_neighbours": {"N": 3}, "electron's_potential_energy_at_the_clean_site_over_the_far_atoms'_eV": -0.65, "nearest_atoms": "3 N at 1.78–1.93 Å", "ang_off_its_site": 0.09, "host_atoms_that_moved_over_0.3_bonds": 0, "Lowdin_charge_e": 1.22, "moment_added_to_the_cell_muB": 3.0, "guest's_Hirshfeld_moment_muB": 2.61, "atoms": ["Fe 0.00 0.00 0.00", "N -0.30 -0.23 1.74", "N -1.59 0.73 -0.41", "N 1.30 0.77 -1.20", "Ga 1.38 0.69 2.05", "Ga -1.45 0.68 -2.39", "N 0.99 -2.67 0.55", "Ga 1.47 2.51 -0.40", "Ga -0.90 -2.54 1.24", "Ga -1.60 2.57 0.15", "N 2.86 -0.15 1.02", "Ga 2.90 -0.23 -0.92", "Ga -3.03 -0.21 0.68", "Ga 0.93 -2.73 -1.40", "N 1.42 2.53 1.55", "Ga -1.60 0.75 2.80", "N -2.62 -2.04 0.40", "N -0.14 -0.30 -3.44", "N -0.97 -2.70 -2.00", "Ga 1.45 0.66 -3.11"]}, "in_the_perfect_crystal": {"nearest_atoms": "4 N at 1.97 Å", "ang_off_its_site": 0.0, "host_atoms_that_moved_over_0.3_bonds": 0, "Lowdin_charge_e": 1.57, "moment_added_to_the_cell_muB": 5.0, "guest's_Hirshfeld_moment_muB": 3.91, "relaxation_volume_from_the_cell's_pressure_ang3": 0.9, "atoms": ["Fe 0.00 0.00 0.00", "N 1.61 -0.93 -0.64", "N -1.61 -0.93 -0.64", "N 0.00 1.86 -0.64", "N 0.00 0.00 1.97", "Ga 0.00 1.84 -2.59", "Ga 1.59 -0.92 -2.59", "Ga -1.59 -0.92 -2.59", "Ga 0.00 1.84 2.60", "Ga -1.59 -0.92 2.60", "Ga 1.60 -0.92 2.60", "Ga -1.59 2.76 0.00", "Ga 1.60 2.76 0.00", "Ga -3.19 0.00 0.00", "Ga 3.19 0.00 0.00", "Ga -1.59 -2.76 0.00", "Ga 1.59 -2.76 0.00", "N 0.00 0.00 -3.23"]}}, "notes_on_the_results": {"doubts": ["The main value in the dielectric-dependent r²SCAN hybrid is for another structure at the core, which was relaxed with 5 μB, while r²SCAN's has 3."]}, "run_times": ["r²SCAN relaxation of the host alone in the dipole's cell, with a search for lower electronic states, in our DFT code (672 atoms): 1,044 s on 32 vCPUs (AMD EPYC).", "a search of a defect's sites and shapes, with the learned potential PET-OMat, 2 runs (672 atoms): 155 to 248 s each on 16 vCPUs (AMD EPYC).", "r²SCAN relaxation of the defect in the dipole's cell, with a search for lower electronic states, in our DFT code, 12 runs (672 atoms): 1,988 to 5,195 s each on 32 vCPUs (AMD EPYC, Intel Xeon).", "relaxations with a learned potential, and not DFT, 6 runs (672 atoms): 4 to 16 s each on one shared H100.", "r²SCAN relaxation of the host after the guest has left, in the dipole's cell, with a search for lower electronic states, in our DFT code, 3 runs (672 atoms): 38 to 43 s each on one H100.", "HSE06 single point of the defect in the dipole's cell, with a search for lower electronic states, in our DFT code, 3 runs (672 atoms): 255 to 400 s each on one H200.", "HSE06 single point of the host alone in the dipole's cell, with a search for lower electronic states, in our DFT code (672 atoms): 86 s on one H100.", "r²SCAN relaxation of carriers that the clean core traps, in the dipole's cell, with a search for lower electronic states, in our DFT code, 10 runs (672 atoms): 954 to 6,471 s each on 32 vCPUs (AMD EPYC, Intel Xeon).", "r²SCAN relaxation of the host after the guest has left, in the dipole's cell, with a search for lower electronic states, in our DFT code (672 atoms): 1,127 s on 32 vCPUs (AMD EPYC).", "HSE06 single point of carriers that the clean core traps, in the dipole's cell, with a search for lower electronic states, in our DFT code, which lacked memory, which ended unfinished: 1,293 s on 60 vCPUs (Intel Xeon).", "HSE06 single point of carriers that the clean core traps, in the dipole's cell, with a search for lower electronic states, in our DFT code (672 atoms): 4,823 s on 32 vCPUs (Intel Xeon).", "dielectric-dependent r²SCAN hybrid single point of the defect in the dipole's cell, with a search for lower electronic states, in our DFT code (672 atoms): 480 s on one H200.", "dielectric-dependent r²SCAN hybrid single point of the host alone in the dipole's cell, with a search for lower electronic states, in our DFT code (672 atoms): 103 s on one H200.", "r²SCAN relaxation of the host alone in the perfect supercell, with a search for lower electronic states, in our DFT code (672 atoms): 531 s on 32 vCPUs (AMD EPYC).", "r²SCAN relaxation of the defect in the perfect supercell, with a search for lower electronic states, in our DFT code, 3 runs (672 atoms): 2,688 to 4,487 s each on 32 vCPUs (AMD EPYC, Intel Xeon).", "HSE06 single point of the defect in the perfect supercell, with a search for lower electronic states, in our DFT code (672 atoms): 302 s on one H100.", "HSE06 single point of the host alone in the perfect supercell, with a search for lower electronic states, in our DFT code (672 atoms): 81 s on one H100.", "HSE06 single point of the defect in the perfect supercell, with a search for lower electronic states, in our DFT code, 2 runs (672 atoms): 195 to 440 s each on one H200.", "dielectric-dependent r²SCAN hybrid single point of the defect in the perfect supercell, with a search for lower electronic states, in our DFT code (672 atoms): 263 s on one H100.", "dielectric-dependent r²SCAN hybrid single point of the host alone in the perfect supercell, with a search for lower electronic states, in our DFT code (672 atoms): 99 s on one H200.", "HSE06 single point of the defect in the dipole's cell, with a search for lower electronic states, in our DFT code (672 atoms): 330 s on one H100.", "dielectric-dependent r²SCAN hybrid single point of the defect in the dipole's cell, with a search for lower electronic states, in our DFT code (672 atoms): 447 s on one H100."]}